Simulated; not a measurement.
{"material": "P6₃/mmc Co(0001) on Pm-3m Ti₃InN(100)", "family": "joints between two conductors", "design": {"substrate": "Ti3InN", "film": "Co", "fit": 1}, "method": "One abrupt interface between two stoichiometric slabs in vacuum, at 0 K, with the film strained to the substrate. Indices are on the axes of each space group's standard setting. Each crystal was relaxed beforehand in r²SCAN+rVV10 in VASP. The learned potential PET-MAD ranked its faces and endings, and with D3 chose the arrangement, and but for magnetic metals and some other magnets set the film's thinning and inner displacements and each slab's far face, which DFT holds as they are. r²SCAN+rVV10 in our DFT code (PAW, 480 eV, dipole correction) relaxed up to 6 Å on each side of the interface, and the same atoms of each slab alone, for up to three pairs of endings. The values are those of the pair with the highest work of separation less the cost of its two cuts, which is the potential's less what the bare slabs gain in DFT.", "check_against_measurements": {"summary": "The works were compared with published values for 30 pairs. The 6 pairs of solid elements, whose values rest on estimated surface energies, were 0.27 J/m² off (root mean square), but the 24 of a metal on a carbide, nitride or boride, mostly measured as liquid drops and then raised by 28% (the median by which the solid metals' calculated surface energies exceed their liquids' measured surface tensions), were 1.3 J/m² too high on average, and their differences hardly beat predicting none (1.15 against 1.26 J/m²). The work functions of 41 faces, nearly all of elements, were 0.31 eV off, and 0.11 eV too low on average. Works between other compounds, and the distance, are unchecked. About a fifth of the library was added after this comparison: most of its magnets, ordered alloys and semimetals, every crystal of over 24 atoms, and those with Pr, Nd or a noble gas.", "properties": {"work of separation": {"bar": "missed, with an error in a change of 1.18 J/m², against a bar of 0.45 and 1.44 for predicting no change", "least_change_taken_as_resolved": "1.45 J/m²"}, "contact potential": {"bar": "missed, with an error in a change of 0.41 eV, against a bar of 0.30 and 0.82 for predicting no change", "least_change_taken_as_resolved": "0.45 eV"}}}, "warnings": ["Nothing tests how far the two crystals would react in time, or whether this interface could be grown. Other faces, endings or oxygen contents can give very different values."], "caution": "Some of these results are doubtful; see the notes after them.", "substrate": {"formula": "Ti3InN", "space_group": "Pm-3m", "lattice_lengths_A": [4.179, 4.179, 4.179], "face": "(100)", "cells_in_the_ending": 1, "outer_planes_before_relaxing": "Ti₂N, TiIn at 2.1 Å", "on_the_relaxed_bare_face": "each element's outermost atom lies at a depth of 0.0 Å for N, 0.3 Å for Ti and 2.2 Å for In", "bare_work_function_eV": 3.65}, "film": {"formula": "Co", "space_group": "P6_3/mmc", "lattice_lengths_A": [2.466, 2.466, 4.003], "face": "(0001)", "cells_in_the_ending": 1, "outer_planes_before_relaxing": "Co, Co at 2.0 Å", "note": "The lattice lengths are the unstrained crystal's, and the bare levels the strained film's.", "bare_work_function_eV": 5.09}, "fit": "10 cells of Co(0001) on 3 of Ti₃InN(100), with [1-100] along [010], in 52.4 Å² and 105 atoms; the film is strained by +1.7% and −2.2% in the plane and +0.3% along its normal", "values": {"work_of_separation_J_per_m2": 3.74, "shortest_distance_across_A": 2.03, "contact_potential_eV": 1.44}, "standard_errors": {}, "definitions": {"work_of_separation_J_per_m2": "The energy to part the interface into two relaxed slabs, with the film still strained.", "shortest_distance_across_A": "The shortest distance between an atom of the substrate and one of the film.", "contact_potential_eV": "The film's work function less the substrate's, on the bare faces that join."}, "search": ["the learned potential PET-MAD, with D3's dispersion, relaxed 32 placings of 2 pairs of endings, and has a work of separation of 4.88 J/m² for this one", "Ti₃InN ends, before relaxing and in one cell of its face, in Ti₂N, TiIn at 2.1 Å", "Co ends, before relaxing and in one cell of its face, in Co, Co at 2.0 Å", "the potential has no spin, and was given Ni in place of Co", "in the search, ferromagnetic Co kept its bulk's structure throughout"], "other_endings": ["1 more pair of endings gave no result in DFT"], "bonding": "shortest distance across 2.03 Å (Co–N, the film's atom first); contacts within 1.17 times their covalent radii and 0.7 Å of both atoms' shortest: Co–N 3.8 per nm² at 2.03–2.28 Å, Co–Ti 34.4 per nm² at 2.28–3.00 Å", "structure": {"cell_A": [[4.179, 0.0, 0.0], [0.0, 12.536, 0.0], [0.0, 0.0, 35.84]], "symbols": "Ti In Ti Ti N Ti In Ti Ti N Ti In Ti Ti N Ti In Ti Ti N Ti In Ti Ti N Ti In Ti Ti N Ti In Ti Ti N Ti In Ti Ti N Ti In Ti Ti N Co Co Co Co Co Co Co Co Co Co Co Co Co Co Co Co Co Co Co Co Co Co Co Co Co Co Co Co Co Co Co Co Co Co Co Co Co Co Co Co Co Co Co Co Co Co Co Co Co Co Co Co Co Co Co Co Co Co Co Co", "substrate_atoms": 45, "positions_from_the_learned_potential_A": [[2.09, 2.09, 6.69], [4.18, 12.53, 6.5], [4.17, 2.09, 8.62], [2.09, 0.0, 8.63], [2.09, 2.09, 8.75], [2.09, 2.09, 10.78], [0.0, 0.0, 10.77], [4.15, 2.1, 12.86], [2.1, 0.0, 12.85], [2.06, 2.1, 12.84], [2.1, 2.09, 14.89], [0.02, 0.01, 14.97], [0.08, 2.06, 17.24], [2.11, 0.01, 17.27], [2.18, 2.09, 16.83], [2.09, 6.27, 6.69], [4.18, 4.18, 6.5], [4.17, 6.27, 8.62], [2.09, 4.18, 8.63], [2.09, 6.27, 8.75], [2.09, 6.27, 10.78], [0.0, 4.18, 10.77], [0.02, 6.27, 12.87], [2.09, 4.19, 12.86], [2.11, 6.27, 12.86], [2.07, 6.27, 14.92], [4.18, 4.18, 14.99], [4.06, 6.26, 17.27], [2.11, 4.16, 17.28], [1.97, 6.27, 16.89], [2.09, 10.45, 6.69], [4.18, 8.35, 6.5], [4.17, 10.45, 8.62], [2.09, 8.36, 8.63], [2.09, 10.45, 8.75], [2.09, 10.45, 10.78], [0.0, 8.36, 10.77], [4.18, 10.44, 12.86], [2.09, 8.36, 12.87], [2.09, 10.45, 12.84], [2.09, 10.46, 14.9], [4.17, 8.36, 15.0], [0.02, 10.49, 17.25], [2.1, 8.39, 17.28], [2.12, 10.47, 16.84], [1.91, 9.94, 29.34], [1.22, 11.19, 27.33], [1.91, 9.94, 25.32], [1.22, 11.19, 23.31], [1.91, 9.94, 21.31], [1.22, 11.19, 19.3], [1.91, 12.45, 29.34], [1.22, 1.16, 27.33], [1.91, 12.45, 25.32], [1.22, 1.16, 23.31], [1.91, 12.45, 21.31], [1.22, 1.16, 19.3], [4.0, 11.19, 29.34], [3.3, 12.45, 27.33], [4.0, 11.19, 25.32], [3.3, 12.45, 23.31], [4.0, 11.19, 21.31], [3.3, 12.45, 19.3], [1.91, 2.42, 29.34], [1.22, 3.67, 27.33], [1.91, 2.42, 25.32], [1.22, 3.67, 23.31], [1.91, 2.42, 21.31], [1.22, 3.67, 19.3], [4.0, 1.16, 29.34], [3.3, 2.42, 27.33], [4.0, 1.16, 25.32], [3.3, 2.42, 23.31], [4.0, 1.16, 21.31], [3.3, 2.42, 19.3], [1.91, 4.93, 29.34], [1.22, 6.18, 27.33], [1.91, 4.93, 25.32], [1.22, 6.18, 23.31], [1.91, 4.93, 21.31], [1.22, 6.18, 19.3], [4.0, 3.67, 29.34], [3.3, 4.93, 27.33], [4.0, 3.67, 25.32], [3.3, 4.93, 23.31], [4.0, 3.67, 21.31], [3.3, 4.93, 19.3], [1.91, 7.43, 29.34], [1.22, 8.69, 27.33], [1.91, 7.43, 25.32], [1.22, 8.69, 23.31], [1.91, 7.43, 21.31], [1.22, 8.69, 19.3], [4.0, 6.18, 29.34], [3.3, 7.43, 27.33], [4.0, 6.18, 25.32], [3.3, 7.43, 23.31], [4.0, 6.18, 21.31], [3.3, 7.43, 19.3], [4.0, 8.69, 29.34], [3.3, 9.94, 27.33], [4.0, 8.69, 25.32], [3.3, 9.94, 23.31], [4.0, 8.69, 21.31], [3.3, 9.94, 19.3]], "relaxed_positions_A": [[2.09, 2.09, 6.69], [4.18, 12.53, 6.5], [4.17, 2.09, 8.62], [2.09, 0.0, 8.63], [2.09, 2.09, 8.75], [2.09, 2.09, 10.78], [0.0, 0.0, 10.77], [4.1, 2.11, 12.84], [2.03, 0.02, 12.85], [2.01, 2.12, 12.82], [1.95, 2.14, 14.86], [-0.13, 0.05, 14.97], [-0.13, 2.14, 17.3], [1.87, 0.14, 17.23], [1.98, 2.16, 16.8], [2.09, 6.27, 6.69], [4.18, 4.18, 6.5], [4.17, 6.27, 8.62], [2.09, 4.18, 8.63], [2.09, 6.27, 8.75], [2.09, 6.27, 10.78], [0.0, 4.18, 10.77], [-0.05, 6.31, 12.9], [2.03, 4.22, 12.86], [2.04, 6.3, 12.88], [1.93, 6.32, 14.99], [4.05, 4.22, 15.0], [3.86, 6.26, 17.22], [1.89, 4.17, 17.26], [1.77, 6.3, 17.03], [2.09, 10.45, 6.69], [4.18, 8.35, 6.5], [4.17, 10.45, 8.62], [2.09, 8.36, 8.63], [2.09, 10.45, 8.75], [2.09, 10.45, 10.78], [0.0, 8.36, 10.77], [4.13, 10.44, 12.89], [2.03, 8.38, 12.89], [2.04, 10.46, 12.88], [1.93, 10.48, 14.95], [4.02, 8.4, 15.07], [-0.28, 10.62, 17.26], [1.86, 8.44, 17.38], [1.8, 10.56, 17.0], [2.06, 9.89, 29.41], [1.36, 11.15, 27.4], [2.06, 9.89, 25.4], [1.38, 11.15, 23.4], [2.07, 9.92, 21.41], [1.57, 11.03, 19.22], [2.06, 12.4, 29.41], [1.36, 1.12, 27.4], [2.06, 12.4, 25.4], [1.4, 1.1, 23.41], [2.1, 12.37, 21.29], [1.48, 1.12, 19.47], [4.15, 11.15, 29.41], [3.45, 12.4, 27.4], [4.15, 11.15, 25.4], [3.47, 12.39, 23.42], [4.18, 11.17, 21.27], [3.67, 12.44, 19.03], [2.06, 2.37, 29.41], [1.36, 3.62, 27.4], [2.06, 2.37, 25.4], [1.4, 3.64, 23.43], [2.03, 2.37, 21.48], [1.45, 3.56, 19.5], [4.15, 1.12, 29.41], [3.45, 2.37, 27.4], [4.15, 1.12, 25.4], [3.5, 2.36, 23.44], [4.14, 1.07, 21.38], [3.51, 2.36, 19.55], [2.06, 4.88, 29.41], [1.36, 6.13, 27.4], [2.06, 4.88, 25.4], [1.38, 6.12, 23.42], [2.07, 4.9, 21.3], [1.58, 6.14, 19.04], [4.15, 3.62, 29.41], [3.45, 4.88, 27.4], [4.15, 3.62, 25.4], [3.48, 4.89, 23.39], [4.12, 3.63, 21.43], [3.63, 4.78, 19.28], [2.06, 7.38, 29.41], [1.36, 8.64, 27.4], [2.06, 7.38, 25.4], [1.42, 8.64, 23.43], [2.08, 7.3, 21.38], [1.47, 8.6, 19.62], [4.15, 6.13, 29.41], [3.45, 7.38, 27.4], [4.15, 6.13, 25.4], [3.49, 7.37, 23.41], [4.18, 6.11, 21.27], [3.62, 7.43, 19.38], [4.15, 8.64, 29.41], [3.45, 9.89, 27.4], [4.15, 8.64, 25.4], [3.5, 9.91, 23.41], [4.13, 8.63, 21.47], [3.6, 9.79, 19.46]], "largest_force_eV_per_A": 0.152}, "notes_on_the_results": {"warnings": ["Relaxation hadn't settled in the joined cell (0.15 eV/Å)."]}, "run_times": ["structure search with the learned potential PET-MAD and D3 (105 atoms): 114 s on 16 vCPUs (Intel Xeon).", "r²SCAN+rVV10 relaxation of a slab in our DFT code, 7 runs (45 to 105 atoms): 38 to 4,008 s each on 16 vCPUs (AMD EPYC, Intel Xeon).", "r²SCAN+rVV10 single point of a slab in our DFT code (105 atoms): 1,202 s on 60 vCPUs (Intel Xeon).", "r²SCAN+rVV10 single point of a slab in our DFT code, 3 runs (45 to 60 atoms): 25 to 66 s each on 16 vCPUs (AMD EPYC, Intel Xeon).", "r²SCAN+rVV10 single point of a slab in our DFT code, with no result: 12,370 s on 60 vCPUs (AMD EPYC)."]}